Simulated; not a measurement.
{"case": "Cd in place of Ga or In at the interface of In₀.₂₅Ga₀.₇₅N on GaN(0001)", "method": "The results below are calculated by density functional theory, and not measured. Each follows the name of its functional. The learned potential PET-MAD relaxed 102 starting structures. From its lowest and displacements of the best, r²SCAN in our DFT code (PAW, 500 eV, Gaussian smearing of 0.1 eV) relaxed 22 to 0.02 eV/Å on a shifted 4×4 k-mesh, and gave the listed sites' values on 10×10. The cell keeps the clean superlattice's size. HSE06, also in our DFT code, ran on the whole cell at r²SCAN's structures. Its value is its difference from r²SCAN on 4×4, added to r²SCAN's. Taking that on 3×3 instead moves the energies and shifts that are given by up to 0.02 eV. For 2 of HSE06's sites our DFT code warned that a state with a gap or unpaired electrons might lie lower, which wasn't pursued. Band edges are the bulk crystal's in the same functional, placed in the cell by the potential at its atoms. A site has spin only where a moment is given, but HSE06 also allows it on the others that have no wide gap. Nothing has spin–orbit coupling.", "check_against_measurements": "Eight partition energies, of B, P and As between Si or Ge and SiGe and of Be and Zn at junctions on GaAs and InP, were compared with values worked out from measured concentrations, after scaling to the measured alloy where that differed. r²SCAN had the preferred side right in all eight and missed them by 0.05 eV (root mean square), and HSE06 by 0.07 eV, against 0.12 eV for guessing no preference. Arsenic was tested only against Ge, and the values on Si are means over two ordered alloys, of which that with 25% Ge gave P no preference. No measurement tested the segregation energies to the interface itself, the shifts, the offsets, any interstitial, any other dopant or host, or any other sort of junction.", "numerical_checks": "In 13 cases at such junctions, r²SCAN single points in VASP came within 0.02 eV of our DFT code's for one segregation energy each and any shift, and a finer k-mesh moved those by up to 0.02 eV. A longer search found no lower site for that energy. In eight more, with Li, Na, Cu, Br, Tl, Pb, Sc and Cd, r²SCAN in VASP came within 0.03 eV.", "limits": "This is one ordered interface at 0 K, with one dopant atom in each cell. It has no steps, dislocations, vacancies, clusters or second phases, which can dominate a real sample, and nothing tests whether so much of the dopant would dissolve.", "interface": "Calculated figures here are r²SCAN's, unless another method is named. The cell is a coherent (0001) superlattice of 23 Å of GaN and 24 Å of In₀.₂₅Ga₀.₇₅N, in the wurtzite structure, at r²SCAN's lattice constant of GaN (a = 3.183 Å). The In₀.₂₅Ga₀.₇₅N is compressed by 2.8% in the plane. The In₀.₂₅Ga₀.₇₅N is an ordered stand-in for the random alloy, in which every N has one In and three Ga neighbours. The two interfaces have opposite polarisation charges, and the doped one, in the cell's middle, has the In₀.₂₅Ga₀.₇₅N on the Ga-polar face. In the clean cell no carriers screen those charges, so an electron's energy changes by +0.24 eV/nm upwards through the GaN and by −0.24 through the In₀.₂₅Ga₀.₇₅N. These fields depend on the layers' thicknesses, and a dopant's carriers can screen them. The atoms and the period were relaxed in r²SCAN from the ideal lattice's sites. No intermixed or stepped interface was tried, and there are no dislocations.", "definitions": "The segregation energy is that of the cell with Cd on the lowest site found at the interface, less that with it on the lowest found in one side's interior, both in place of Ga or In. It is negative where the dopant prefers the interface, which reaches from about 3.8 Å under the boundary to 2.7 Å over it. The boundary is the height at which GaN, below, meets In₀.₂₅Ga₀.₇₅N. The energies in sites count from that lowest site at the interface. Every cell is neutral and has one dopant, so in an interior too the dopants form a sheet. Its carriers can pass to the other side, 1 to 2 nm away, so that reference isn't a bulk crystal's at a set Fermi level. The shift is the rise that the dopant gives to the bands of In₀.₂₅Ga₀.₇₅N against those of GaN, from the electrostatic potential at each side's deep atoms, followed along its slope to the boundary. Only one of the cell's two interfaces is doped. An offset is the edge of In₀.₂₅Ga₀.₇₅N less that of GaN. Sites that replace different atoms are compared at the chemical potentials that the crystals GaN and InGa₃N₄ set. It wasn't tried in place of N or as an interstitial, where it may lie lower.", "warnings": ["There is no value at a lower density, so how far the results are from a lone dopant's is untested.", "Some of these results are doubtful; see the notes after them."], "dopant_density_in_1e14_per_cm2": 2.85, "segregation_energy_eV": {"from the interior of GaN": {"r2SCAN": -0.22, "HSE06": -0.21}, "from the interior of In₀.₂₅Ga₀.₇₅N": {"r2SCAN": 0.06, "HSE06": 0.05}}, "band_offset_shift_eV": {"r2SCAN": 0.19, "HSE06": 0.3}, "lowest_site_at_the_interface": {"relaxed_in": "r2SCAN", "place": "the second atomic layer of In₀.₂₅Ga₀.₇₅N", "sort": "in place of In", "height_over_the_boundary_A": 1.8, "neighbours": "4 N at 2.15 to 2.18 Å", "replaces_atom": 79, "moment_muB": {"r2SCAN": 1.0}}, "partition_energy_eV": {"inside In₀.₂₅Ga₀.₇₅N less inside GaN": {"r2SCAN": -0.28, "HSE06": -0.26}}, "band_offsets_eV": {"r2SCAN": {"clean": {"valence": 0.21, "conduction": -0.57}, "doped": {"valence": 0.4, "conduction": -0.38}}, "HSE06": {"clean": {"valence": 0.21, "conduction": -0.6}, "doped": {"valence": 0.51, "conduction": -0.3}}}, "sites": [{"relaxed_in": "r2SCAN", "place": "the interior of GaN", "sort": "in place of Ga", "height_over_the_boundary_A": -11.3, "neighbours": "4 N at 2.13 to 2.16 Å", "replaces_atom": 37, "moment_muB": {"r2SCAN": 0.9}, "counts_as_the_interface": false, "energy_eV": {"r2SCAN": 0.22, "HSE06": 0.21}}, {"relaxed_in": "r2SCAN", "place": "the fifth atomic layer of GaN", "sort": "in place of Ga", "height_over_the_boundary_A": -6.1, "neighbours": "4 N at 2.13 to 2.16 Å", "replaces_atom": 53, "moment_muB": {"r2SCAN": 1.0}, "counts_as_the_interface": false, "energy_eV": {"r2SCAN": 0.21}}, {"relaxed_in": "r2SCAN", "place": "the third atomic layer of GaN", "sort": "in place of Ga", "height_over_the_boundary_A": -3.5, "neighbours": "4 N at 2.14 to 2.17 Å", "replaces_atom": 63, "moment_muB": {"r2SCAN": 0.9}, "counts_as_the_interface": true, "energy_eV": {"r2SCAN": 0.17}, "band_offset_shift_eV": {"r2SCAN": -0.04}}, {"relaxed_in": "r2SCAN", "place": "the first atomic layer of GaN", "sort": "in place of Ga", "height_over_the_boundary_A": -0.8, "neighbours": "4 N at 2.15 to 2.17 Å", "replaces_atom": 71, "moment_muB": {"r2SCAN": 1.0}, "counts_as_the_interface": true, "energy_eV": {"r2SCAN": 0.02, "HSE06": 0.01}, "band_offset_shift_eV": {"r2SCAN": 0.03, "HSE06": 0.17}}, {"relaxed_in": "r2SCAN", "place": "the second atomic layer of In₀.₂₅Ga₀.₇₅N", "sort": "in place of Ga", "height_over_the_boundary_A": 1.8, "neighbours": "4 N at 2.13 to 2.16 Å", "replaces_atom": 77, "moment_muB": {"r2SCAN": 1.0}, "counts_as_the_interface": true, "energy_eV": {"r2SCAN": 0.19}, "band_offset_shift_eV": {"r2SCAN": 0.06}}, {"relaxed_in": "r2SCAN", "place": "the second atomic layer of In₀.₂₅Ga₀.₇₅N", "sort": "in place of In", "height_over_the_boundary_A": 1.8, "neighbours": "4 N at 2.15 to 2.18 Å", "replaces_atom": 79, "moment_muB": {"r2SCAN": 1.0}, "counts_as_the_interface": true, "energy_eV": {"r2SCAN": 0.0, "HSE06": 0.0}, "band_offset_shift_eV": {"r2SCAN": 0.19, "HSE06": 0.3}}, {"relaxed_in": "r2SCAN", "place": "the interior of In₀.₂₅Ga₀.₇₅N", "sort": "in place of In", "height_over_the_boundary_A": 12.6, "neighbours": "4 N at 2.17 to 2.18 Å", "replaces_atom": 111, "moment_muB": {"r2SCAN": 0.9}, "counts_as_the_interface": false, "energy_eV": {"r2SCAN": -0.06, "HSE06": -0.05}}], "change_in_an_electrons_potential_energy": {"about": "In r²SCAN, with the dopant on that lowest site: the median over the other atoms in slices of 4 Å, against the deep atoms of GaN.", "height_over_the_boundary_A": [-22, -18, -14, -10, -6, -2, 2, 6, 10, 14, 18, 22], "eV": [0.04, 0.02, 0.01, 0.0, -0.02, -0.04, -0.11, 0.13, 0.1, 0.08, 0.07, 0.05]}, "structures": {"about": "Cartesian positions in Å, both relaxed in r²SCAN. The doped one has the lowest site at the interface, and began from PET-MAD's relaxed structure. Atoms count from 1.", "cell": [[6.3656, 0.0, 0.0], [-3.1828, 5.5127, 0.0], [0.0, 0.0, 47.6252]], "boundary_z": 23.07, "clean": ["N 0.000 1.827 0.677", "N -1.602 4.600 0.676", "N 3.183 1.838 0.812", "N 1.601 4.600 0.677", "Ga 1.579 0.912 1.369", "Ga 4.786 0.912 1.369", "Ga 0.000 3.675 1.312", "Ga 3.182 3.690 1.369", "N 1.584 0.915 3.312", "N 4.781 0.915 3.312", "N 0.000 3.676 3.276", "N 3.182 3.684 3.312", "Ga 0.000 1.843 3.950", "Ga -1.588 4.592 3.950", "Ga 3.183 1.838 3.939", "Ga 1.587 4.592 3.950", "N 0.000 1.841 5.897", "N -1.589 4.593 5.897", "N 3.182 1.838 5.890", "N 1.588 4.593 5.897", "Ga 1.592 0.920 6.538", "Ga 4.773 0.920 6.538", "Ga -0.001 3.676 6.546", "Ga 3.182 3.675 6.538", "N 1.591 0.919 8.487", "N 4.774 0.919 8.487", "N -0.001 3.676 8.492", "N 3.182 3.676 8.487", "Ga 0.000 1.838 9.133", "Ga -1.593 4.595 9.133", "Ga 3.182 1.838 9.132", "Ga 1.591 4.595 9.133", "N -0.001 1.838 11.081", "N -1.592 4.595 11.081", "N 3.182 1.838 11.080", "N 1.591 4.595 11.081", "Ga 1.591 0.919 11.726", "Ga 4.773 0.919 11.726", "Ga -0.001 3.676 11.726", "Ga 3.182 3.675 11.726", "N 1.591 0.919 13.674", "N 4.773 0.919 13.674", "N -0.001 3.676 13.675", "N 3.182 3.675 13.674", "Ga -0.001 1.837 14.319", "Ga -1.593 4.595 14.319", "Ga 3.182 1.838 14.320", "Ga 1.591 4.595 14.319", "N -0.002 1.837 16.267", "N -1.594 4.595 16.267", "N 3.181 1.838 16.268", "N 1.591 4.595 16.267", "Ga 1.590 0.919 16.914", "Ga 4.772 0.919 16.914", "Ga -0.002 3.676 16.907", "Ga 3.181 3.675 16.914", "N 1.590 0.919 18.863", "N 4.772 0.919 18.864", "N -0.002 3.675 18.853", "N 3.181 3.675 18.863", "Ga -0.002 1.843 19.503", "Ga -1.589 4.592 19.503", "Ga 3.181 1.838 19.513", "Ga 1.585 4.592 19.504", "N -0.002 1.847 21.450", "N -1.586 4.589 21.450", "N 3.181 1.838 21.468", "N 1.581 4.589 21.450", "Ga 1.579 0.913 22.090", "Ga 4.782 0.913 22.090", "Ga -0.002 3.675 22.125", "Ga 3.181 3.687 22.090", "N 1.507 0.871 24.020", "N 4.854 0.871 24.020", "N -0.002 3.675 24.101", "N 3.180 3.769 24.020", "Ga -0.002 1.816 24.722", "Ga -1.612 4.604 24.722", "In 3.181 1.837 24.815", "Ga 1.608 4.604 24.722", "N -0.002 1.739 26.676", "N -1.678 4.642 26.676", "N 3.181 1.837 26.949", "N 1.674 4.642 26.676", "Ga 1.552 0.896 27.436", "Ga 4.810 0.896 27.436", "In -0.002 3.674 27.480", "Ga 3.181 3.719 27.436", "N 1.494 0.863 29.384", "N 4.869 0.863 29.384", "N -0.001 3.674 29.625", "N 3.182 3.785 29.384", "Ga -0.001 1.798 30.142", "Ga -1.627 4.613 30.142", "In 3.182 1.837 30.155", "Ga 1.625 4.613 30.143", "N -0.001 1.730 32.087", "N -1.685 4.647 32.087", "N 3.182 1.837 32.310", "N 1.684 4.647 32.087", "Ga 1.559 0.900 32.838", "Ga 4.805 0.900 32.838", "In -0.001 3.675 32.864", "Ga 3.182 3.711 32.838", "N 1.499 0.866 34.784", "N 4.866 0.866 34.784", "N 0.000 3.675 35.015", "N 3.182 3.782 34.784", "Ga 0.000 1.800 35.537", "Ga -1.625 4.613 35.536", "In 3.183 1.838 35.562", "Ga 1.624 4.613 35.536", "N 0.000 1.731 37.482", "N -1.685 4.648 37.482", "N 3.183 1.838 37.712", "N 1.684 4.648 37.482", "Ga 1.559 0.901 38.235", "Ga 4.806 0.901 38.235", "In 0.000 3.676 38.259", "Ga 3.182 3.713 38.235", "N 1.500 0.867 40.180", "N 4.865 0.867 40.180", "N 0.000 3.676 40.410", "N 3.183 3.781 40.180", "Ga 0.000 1.800 40.930", "Ga -1.625 4.614 40.930", "In 3.183 1.839 40.966", "Ga 1.625 4.614 40.930", "N 0.000 1.730 42.874", "N -1.685 4.649 42.874", "N 3.183 1.838 43.121", "N 1.685 4.649 42.874", "Ga 1.553 0.898 43.634", "Ga 4.812 0.898 43.634", "In 0.000 3.676 43.645", "Ga 3.183 3.720 43.634", "N 1.487 0.859 45.581", "N 4.878 0.859 45.581", "N 0.000 3.676 45.788", "N 3.183 3.797 45.581", "Ga 0.000 1.813 46.339", "Ga -1.613 4.607 46.339", "In 3.183 1.838 46.310", "Ga 1.613 4.607 46.339"], "doped": ["N 0.011 1.831 0.693", "N -1.591 4.604 0.693", "N 3.194 1.842 0.828", "N 1.612 4.604 0.693", "Ga 1.590 0.916 1.383", "Ga 4.797 0.916 1.383", "Ga 0.011 3.680 1.326", "Ga 3.194 3.694 1.383", "N 1.596 0.919 3.327", "N 4.792 0.919 3.327", "N 0.011 3.680 3.291", "N 3.194 3.688 3.327", "Ga 0.011 1.847 3.962", "Ga -1.576 4.596 3.962", "Ga 3.194 1.842 3.951", "Ga 1.598 4.596 3.962", "N 0.011 1.845 5.909", "N -1.578 4.597 5.909", "N 3.194 1.842 5.903", "N 1.600 4.597 5.909", "Ga 1.603 0.924 6.548", "Ga 4.784 0.924 6.548", "Ga 0.011 3.680 6.556", "Ga 3.194 3.679 6.548", "N 1.603 0.923 8.497", "N 4.785 0.923 8.497", "N 0.011 3.680 8.502", "N 3.194 3.680 8.497", "Ga 0.011 1.841 9.140", "Ga -1.581 4.599 9.140", "Ga 3.194 1.842 9.139", "Ga 1.603 4.599 9.140", "N 0.011 1.842 11.088", "N -1.581 4.599 11.088", "N 3.194 1.842 11.087", "N 1.603 4.599 11.088", "Ga 1.603 0.923 11.730", "Ga 4.785 0.923 11.730", "Ga 0.011 3.680 11.731", "Ga 3.194 3.680 11.730", "N 1.603 0.923 13.678", "N 4.785 0.923 13.678", "N 0.011 3.680 13.679", "N 3.194 3.679 13.678", "Ga 0.011 1.841 14.320", "Ga -1.581 4.599 14.320", "Ga 3.194 1.842 14.321", "Ga 1.603 4.599 14.320", "N 0.011 1.840 16.268", "N -1.582 4.599 16.268", "N 3.194 1.842 16.269", "N 1.604 4.599 16.268", "Ga 1.603 0.923 16.913", "Ga 4.785 0.923 16.913", "Ga 0.011 3.680 16.904", "Ga 3.194 3.679 16.913", "N 1.603 0.923 18.862", "N 4.784 0.923 18.862", "N 0.011 3.679 18.846", "N 3.194 3.678 18.862", "Ga 0.011 1.848 19.498", "Ga -1.575 4.595 19.499", "Ga 3.193 1.842 19.511", "Ga 1.596 4.594 19.498", "N 0.011 1.855 21.442", "N -1.570 4.592 21.442", "N 3.193 1.841 21.469", "N 1.590 4.591 21.442", "Ga 1.589 0.915 22.087", "Ga 4.798 0.915 22.082", "Ga 0.009 3.680 22.125", "Ga 3.193 3.694 22.087", "N 1.482 0.856 24.002", "N 4.907 0.852 24.000", "N 0.007 3.681 24.108", "N 3.191 3.815 24.002", "Ga 0.012 1.835 24.756", "Ga -1.595 4.606 24.752", "Cd 3.192 1.842 24.899", "Ga 1.608 4.599 24.756", "N 0.009 1.744 26.698", "N -1.668 4.647 26.697", "N 3.192 1.841 27.053", "N 1.685 4.647 26.698", "Ga 1.567 0.903 27.468", "Ga 4.818 0.903 27.469", "In 0.008 3.680 27.512", "Ga 3.192 3.719 27.468", "N 1.498 0.863 29.419", "N 4.887 0.863 29.419", "N 0.009 3.679 29.654", "N 3.192 3.798 29.419", "Ga 0.010 1.801 30.177", "Ga -1.617 4.618 30.177", "In 3.192 1.841 30.165", "Ga 1.636 4.618 30.177", "N 0.009 1.735 32.119", "N -1.674 4.651 32.119", "N 3.192 1.841 32.329", "N 1.693 4.651 32.119", "Ga 1.571 0.906 32.863", "Ga 4.813 0.906 32.863", "In 0.009 3.679 32.894", "Ga 3.192 3.713 32.863", "N 1.509 0.870 34.809", "N 4.876 0.870 34.809", "N 0.010 3.679 35.043", "N 3.192 3.785 34.809", "Ga 0.010 1.803 35.560", "Ga -1.615 4.617 35.560", "In 3.193 1.841 35.586", "Ga 1.634 4.617 35.560", "N 0.010 1.734 37.506", "N -1.675 4.652 37.506", "N 3.193 1.842 37.736", "N 1.695 4.652 37.506", "Ga 1.569 0.904 38.257", "Ga 4.816 0.904 38.257", "In 0.010 3.679 38.280", "Ga 3.193 3.716 38.257", "N 1.510 0.870 40.202", "N 4.876 0.870 40.202", "N 0.010 3.679 40.431", "N 3.193 3.785 40.202", "Ga 0.010 1.804 40.950", "Ga -1.614 4.617 40.950", "In 3.193 1.842 40.985", "Ga 1.635 4.617 40.950", "N 0.010 1.733 42.895", "N -1.675 4.653 42.895", "N 3.193 1.842 43.141", "N 1.696 4.653 42.895", "Ga 1.564 0.901 43.652", "Ga 4.823 0.901 43.652", "In 0.010 3.679 43.663", "Ga 3.193 3.723 43.652", "N 1.497 0.863 45.600", "N 4.889 0.863 45.600", "N 0.011 3.680 45.806", "N 3.193 3.800 45.600", "Ga 0.011 1.817 46.356", "Ga -1.602 4.611 46.356", "In 3.193 1.842 46.326", "Ga 1.624 4.611 46.356"]}, "notes_on_the_results": {"warnings": ["In r²SCAN a site in the first atomic layer of GaN is only 0.02 eV over the interface's lowest and gives a shift of +0.03 eV, so the shift hangs on which is taken.", "The clean cell has a built-in field, so its band edges are followed to the boundary, and in r²SCAN its offsets change by 0.05 eV for each Å by which that is placed differently.", "The cell's built-in field acts on any carriers that the dopant frees, so its values depend on the layers' thickness."]}, "run_times": ["r²SCAN relaxation in our DFT code, 30 runs (144 atoms): 91 to 443 s each on 16 vCPUs (AMD EPYC).", "search of the dopant's sites with the learned potential PET-MAD (144 atoms): 256 s on 16 vCPUs (AMD EPYC).", "r²SCAN single point in our DFT code, 20 runs (4 to 144 atoms): 7 to 634 s each on 16 vCPUs (AMD EPYC, Intel Xeon).", "r²SCAN single point in our DFT code, 7 runs (144 atoms): 400 to 676 s each on 60 vCPUs (Intel Xeon).", "HSE06 single point in our DFT code, 3 runs (144 atoms): 105 to 553 s each on 32 vCPUs (AMD EPYC).", "HSE06 single point in our DFT code, 7 runs (144 atoms): 215 to 922 s each on 60 vCPUs (AMD EPYC, Intel Xeon).", "HSE06 single point in our DFT code, 2 runs (4 to 16 atoms): 9 to 26 s each on 16 vCPUs (AMD EPYC).", "run in our DFT code that needed a larger machine, 3 runs (144 atoms): 456 to 701 s each on 32 vCPUs (AMD EPYC).", "r²SCAN band edges of a bulk crystal in our DFT code, 4 runs (4 to 16 atoms): 6 to 20 s each on 16 vCPUs (AMD EPYC).", "HSE06 band edges of a bulk crystal in our DFT code, 2 runs (4 to 16 atoms): 10 to 43 s each on 16 vCPUs (AMD EPYC)."]}